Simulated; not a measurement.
{"formula": "MgCoZn12", "space_group": "C2/m", "property": "optical response and colour of a metal", "method": {"name": "r²SCAN", "program": "dft", "known_error": "In our tests on 21 metals, its reflectance near 633 nm missed the measured one by 4 percentage points in the median, but by 19 to 28 in copper, TiN and AuAl₂, and in an earlier test by 38 in VN."}, "notes": ["The spectrum is that of independent particles, without local fields or spin–orbit coupling. The free electrons' damping isn't calculated, but taken as 0.1 eV. The transitions between bands are smeared by 0.1 eV, and their lifetimes, which would smooth peaks and dips, are left out.", "A reflectance is a flat surface's at normal incidence, and the colour is that of its mirror reflection in daylight. They and ε are means over polarisations. The film is free-standing and has that mean ε, and the sunlight is AM1.5G. The sphere is far smaller than the wavelength, and a value for a range is a mean over photon energy.", "The lowest plasmon is taken as the first energy at which ε₁ rises through zero with an ε₂ under 2, or under 5 if that zero is sharp. The strongest peak of energy loss can lie far higher. Over 8 eV ε₁ often grazes zero, so the plasmon can be many eV wide, and another zero could have counted. Its energy hasn't been tested against measurement.", "The remaining notes are on the crystal's structure and ground state.", "r²SCAN puts the magnetic metals Cr, Fe and Co too low in energy beside many of their compounds, so one that has been made can seem unstable, most of all where that element is among its competing phases."], "structure": {"cell": {"a": 10.662, "b": 7.154, "c": 5.378, "beta": 103.56}, "sites": [["Mg", "2a", 0, 0, 0], ["Co", "2c", 0, 0, 0.5], ["Zn", "4i", 0.2234, 0, 0.3873], ["Zn", "4i", 0.384, 0, 0.0523], ["Zn", "8j", 0.0753, 0.3051, 0.3326], ["Zn", "8j", 0.1798, 0.1846, 0.7907]], "relaxed_in": "r²SCAN", "starting_structure": "a calculated one, made by putting other elements into a structure from the Materials Project or the Crystallography Open Database and relaxing it with the learned potential PET-OMat"}, "values": {"unscreened_plasma_energy_of_free_electrons_eV": 5.68, "least_unscreened_plasma_energy_over_polarisations_eV": 5.2, "polarisation_of_plasmon_and_onset": "in the direction in which the crystal conducts best", "lowest_plasmon_eV": 12.76, "interband_onset_eV": null, "reflectance_percent": {"450 nm": 72, "550 nm": 68, "633 nm": 67, "650 nm": 66}, "permittivity_at_633_nm": {"ε1": -5.0, "ε2": 41}, "interband_ε2": {"0.5 eV": 68, "0.75 eV": 44, "1 eV": 48, "1.25 eV": 40, "1.5 eV": 39, "2 eV": 40, "3 eV": 21, "5 eV": 3.5}, "plasmonic_quality_−ε1/ε2_at_633_nm": 0.12, "colour_CIELAB": {"L*": 86, "a*": 1, "b*": -3, "C*": 3}, "sunlight_absorbed_by_an_opaque_piece_percent": 31, "daylight_through_a_10_nm_film_percent": 10, "width_of_hyperbolic_range_eV": 0.0, "absorption_of_a_small_sphere_in_water_um2_per_um3": {"400 to 700 nm": 7.4, "700 to 1350 nm": 3.4}, "mean_interband_ε2_from_800_to_2500_nm": 46}, "ground_state": {"method": "r²SCAN", "program": "dft", "energy_above_hull_meV_per_atom": 35, "magnetic_order": "none"}, "notes_on_the_results": {"notes": ["The free electrons' plasma energy is 5.68 eV (6.3 nearly perpendicular to the ab plane, 5.5 along b and 5.2 at 8° from a). The plasmon is given for light polarised in the direction in which the crystal conducts best. With the transitions between bands, the lowest plasmon lies at 12.76 eV, where that polarisation's ε₁ rises through zero and ε₂, with the free electrons' part, is 0.77.", "For light polarised in the direction in which the crystal conducts best, the ε₂ of the transitions between bands is already over 1 at 0.3 eV, the lowest energy that is looked at, so no onset is given. A clear window, in which it stays under 1 just above the plasmon, is looked for only where the plasmon lies under 5 eV.", "At 633 nm, by axis, ε is −15 + 39i at 10° from c, −3.0 + 40i along b and 2.5 + 45i at 24° from a. Depending on the polarisation, the reflectance runs from 65 to 70%, a contrast of 5 points.", "The absorption of a small sphere of it in water has no strong, clear peak between 0.5 and 5 eV, but rises to 65 μm² per μm³ by 5 eV. The sphere's plasmon needs ε₁ near −3.5 and a small ε₂.", "From 1.13 eV to 2.02 eV, ε₁ is negative for one polarisation and positive for another, and that is the widest of several such stretches. But to count as hyperbolic it has to be larger in size than ε₂ in both, and no such range is 0.05 eV wide. Within that stretch it comes nearest at 1.72 eV, where ε is −11 + 39i at 12° from c and 8.8 + 39i at 26° from a."]}, "run_times": {"this_property": ["r²SCAN single point with independent-particle optics (14 atoms, 324 k-points, 154 bands, k·p interpolation between the k-points): 73 s on 16 vCPUs (AMD EPYC)."]}}